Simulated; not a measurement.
{"formula": "HfCr2Al4", "space_group": "I4/mmm", "property": "magnetocrystalline anisotropy and orbital moments", "method": {"name": "r²SCAN with spin–orbit coupling, in the projected form, by second variation, summed by tetrahedra", "program": "dft", "known_error": "On 20 ferromagnetic metals in our tests, given their measured structures and orders, it had the measured easy direction for 16 and the anisotropy constant within a factor of two for 10, but another order can reverse its sign. r²SCAN has no unique form for spins that can tilt. On 60 random magnets with small cells, in the DFT code but with smearing, older PAW data and coarser k-meshes, the spin–orbit part in its multicollinear form, which we trust less, differed from the projected form's by a median of 21%, and had the other sign for 6. In the projected form, second variation came within 10% of self-consistent runs for 56 of the 58 of those that had both."}, "notes": ["With so heavy an element, second variation can be a third off a self-consistent result.", "The anisotropy is for 0 K, and includes the dipolar energy. We haven't tested the orbital moments against measurements.", "The remaining notes are on the crystal's structure and ground state.", "r²SCAN puts the magnetic metals Cr, Fe and Co too low in energy beside many of their compounds, so one that has been made can seem unstable, most of all where that element is among its competing phases.", "r²SCAN can give a metal moments that are too large, or that the real one lacks, and can choose the wrong order."], "structure": {"cell": {"a": 6.573, "c": 5.075}, "sites": [["Hf", "2a", 0, 0, 0], ["Cr", "4d", 0, 0.5, 0.25], ["Al", "8h", 0.3047, 0.3047, 0]], "relaxed_in": "r²SCAN", "starting_structure": "a calculated one from the Alexandria database"}, "values": {"anisotropy_constant_MJ_per_m3": -2.09, "anisotropy_energy_meV_per_magnetic_atom": -0.71, "easy_plane_at_right_angles_to": "c", "direction_is_clear_of_the_k_point_error": true, "orbital_moments_μB": {"spins along c": {"Cr": 0.01}, "spins along a": {"Cr": -0.004}}}, "ground_state": {"method": "r²SCAN", "program": "dft", "energy_above_hull_meV_per_atom": 81, "magnetic_order": "antiferromagnetic"}, "notes_on_the_results": {"notes": ["In the calculated order, spins are opposed in all of the Cr–Cr pairs at 2.54 Å. The real crystal's pattern can be another.", "Spin–orbit coupling is added to the collinear state by second variation. In r²SCAN the spin moments within atomic spheres are Cr ±2.76 μB.", "The spins lie in the plane at right angles to c. Along c they cost 0.71 meV per magnetic atom more, so K = −2.09 MJ/m³, to within about 0.04 from the k-points and how they are summed.", "In meV per magnetic atom, the energy along a less that along c is made of −0.61 from spin–orbit coupling in second variation with smearing, −0.03 from removing the smearing and −0.08 from the dipolar fields between the atoms (without a sample's shape). Half the change in each element's spin–orbit energy is Hf −0.63, Cr +0.03, Al +0.00. That splits what two elements cause together equally between them, and would add up to the first part if second order were exact.", "Orbital moments are means over a site's atoms, projected on orthogonalised (Löwdin) atomic orbitals, in second variation, and positive where parallel to the atom's spin.", "The dipolar part is summed over the spin density of the run without spin–orbit coupling. It leaves out each atom's field on itself, taking an atom to be all the points that lie nearest to it.", "In its projected form, r²SCAN sees the spin density only along the direction that is being tested, so a tilt of the spins away from that direction has no exchange field.", "The finest k-mesh has 2,000 points. The directions' energies are summed on it by tetrahedra, which have no smearing but converge more slowly with the k-mesh. The density, the spin and orbital moments and the elements' shares have a Gaussian smearing of 0.1 eV. The PAW data and the cutoff, of 528 eV, are the defaults of the DFT code."]}, "run_times": {"this_property": ["r²SCAN single point (14 atoms, 250 k-points, spin-polarised): 71 s on 4 vCPUs (Intel Xeon).", "NumPy and SciPy, dipolar sum over the spin density: 15 s on 4 vCPUs (Intel Xeon).", "r²SCAN single point with force-theorem magnetic anisotropy, continued from the converged state (14 atoms, 250 k-points, 2,000-point k-mesh for the non-self-consistent bands, spin-polarised): 8.8 min on 4 vCPUs (Intel Xeon).", "Together these used 41 vCPU-minutes."]}}